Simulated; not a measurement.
{"formula": "Ca4ScPd5", "space_group": "P4/mmm", "property": "electric field gradients and quadrupole couplings", "method": {"name": "r²SCAN", "program": "our DFT code", "known_error": "In our tests on 74 crystals, 83 quadrupole couplings of various elements lay typically 10% from the measured ones, and within 25% four times in five, though small ones can be far off."}, "notes": ["The gradients are for atoms at rest. Vzz is the tensor's principal value of largest size. A coupling is the size of eQVzz/h, for the isotope's tabulated quadrupole moment Q (Stone, IAEA, INDC(NDS)-0833, 2021). A site's number counts its element's sites in the structure's order."], "caution": "Some of these results are doubtful; see the notes after them.", "values": {"sites": {"Ca1": {"Vzz_1e21_V_per_m2": -1.08, "asymmetry": 0.0, "isotope": "43Ca", "quadrupole_coupling_size_MHz": 1.07, "highest_NQR_line_MHz": 0.229}, "Ca2": {"Vzz_1e21_V_per_m2": -1.11, "asymmetry": 0.0, "isotope": "43Ca", "quadrupole_coupling_size_MHz": 1.09, "highest_NQR_line_MHz": 0.234}, "Sc": {"Vzz_1e21_V_per_m2": 1.29, "asymmetry": 0.0, "Vzz_axis": "along c", "isotope": "45Sc", "quadrupole_coupling_size_MHz": 6.86, "highest_NQR_line_MHz": 1.47}, "Pd1": {"Vzz_1e21_V_per_m2": 3.66, "asymmetry": 0.0, "isotope": "105Pd", "quadrupole_coupling_size_MHz": 58.4, "highest_NQR_line_MHz": 17.5}, "Pd2": {"Vzz_1e21_V_per_m2": -1.77, "asymmetry": 0.0, "isotope": "105Pd", "quadrupole_coupling_size_MHz": 28.2, "highest_NQR_line_MHz": 8.47}, "Pd3": {"Vzz_1e21_V_per_m2": 3.61, "asymmetry": 0.0, "isotope": "105Pd", "quadrupole_coupling_size_MHz": 57.6, "highest_NQR_line_MHz": 17.3}}}, "structure": {"cell": {"a": 3.42, "c": 17.738}, "sites": [["Ca", "2g", 0, 0, 0.1955], ["Ca", "2g", 0, 0, 0.3984], ["Sc", "1a", 0, 0, 0], ["Pd", "1d", 0.5, 0.5, 0.5], ["Pd", "2h", 0.5, 0.5, 0.0828], ["Pd", "2h", 0.5, 0.5, 0.2962]], "relaxed_in": "r²SCAN", "starting_structure": "a calculated one from the Alexandria database"}, "ground_state": {"method": "r²SCAN", "program": "our DFT code", "energy_above_hull_meV_per_atom": 12, "magnetic_order": "none"}, "notes_on_the_results": {"notes": ["The gradient at Pd1, Pd2 and Pd3 is what is left of large parts that cancel. In our repeats of gradients over 0.3 × 10²¹ V/m² that passed our other checks, our DFT code's and VASP's sizes differed by over a quarter at 3 of 36 sites of Pd and 12 of 55 of Pt.", "At Ca1, Ca2, Pd1, Pd2 and Pd3, a coarser mesh of k-points may change the gradient by up to a quarter, or by 0.04 × 10²¹ V/m² where it is small."]}, "run_times": {"this_property": ["Our DFT code, r²SCAN single point with electric field gradients (10 atoms, 1,944 k-points): 18 s on 16 vCPUs (AMD EPYC).", "Our DFT code, r²SCAN single point with electric field gradients (10 atoms, 900 k-points): 33 s on 4 vCPUs (AMD EPYC).", "Together these used 7.0 vCPU-minutes."]}}